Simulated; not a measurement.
{"formula": "RbThSe2F", "space_group": "P2_1/m", "property": "barrier to an ion's migration", "of": {"ion": "F", "charge": -1, "mechanism": "vacancy", "path": "the easiest"}, "method": {"name": "HSE06 in a supercell, on paths from nudged elastic bands in the learned potential PET-MAD", "program": "The DFT code, with UPET 0.3.1 and ASE 3.30 for the paths", "known_error": "In our tests on 21 barriers of charged defects in insulators, nearly all of them vacancies, HSE06 missed the measured one by 0.16 eV on average and was too low in 17, where r²SCAN missed by 0.13 eV."}, "notes": ["The barrier is the least energy, above the lowest form of one isolated vacancy, at which the hops that were found join into an endless path. The energy to make the vacancy, its binding to other defects, and zero-point motion are left out.", "The potential's own figures and the size corrections come from structures that the learned potential PET-MAD relaxed and DFT didn't. The potential was trained on r²SCAN, and has no notion of charge.", "Each energy has its own size correction, for the strain between the defect and its periodic copies, which the potential finds in a cell of 240 atoms.", "HSE06 samples the supercell's whole zone with one special k-point.", "The search follows a limited number of forms and hops, and can miss a lower path.", "Fixed settings of the search for hops, unless a run says otherwise: BFGS relaxes the defect's forms to 0.015 eV/Å or for 150 steps, whichever comes first. Each hop is first relaxed halfway along, in up to 5 of the roomiest ways past the atoms in between. Only hops that may bear on a barrier, and a few more, get a band, by one of those ways. Another way gets one only if its middle lies below that band's top, so a lower way can be missed. A band starts with 5 to 9 images between its ends, and has springs of 1 eV/Å² and the improved tangent. FIRE moves it to 0.3 eV/Å or for 25 steps, and then, with its top image climbing and looser limits for the others, to 0.04 eV/Å or for 80 steps. A band that passes a resting place is split there. A top image that hasn't settled is then moved on its own, by BFGS. A hop is given up if its ends relax to other places, if over 0.12 eV/Å is left on its top image, or if an atom jumps over 2.2 Å between images. In a larger cell BFGS relaxes each form and saddle to 0.01 eV/Å or for 110 steps, with a saddle kept from moving along its unstable mode, or along its band if none is found. It counts as lost there if its fastest atom's distance to one of its 4 nearest neighbours changes by over 0.3 Å. Any band still running 120 minutes into the search is stopped, and so is any relaxation at 180 minutes.", "Fixed settings of the denser bands in PET-MAD: up to 12 hops that still have no saddle, and may decide the easiest path or the barrier that was asked for, get such bands from two starts, and keep the lower. Those have 7 to 35 images between their ends, whatever number the run has set, and springs of 5 eV/Å². FIRE moves them whole for up to 250 steps, and only then do their top images climb, by BFGS. They are given up 220 minutes into the search, and in this potential the search's other two limits on time are 180 minutes longer than usual.", "Fixed settings of DFT's correction of a hop: it takes up to 10 quasi-Newton steps, which start from the potential's force constants and move no atom over 0.2 Å. They end once the next is predicted to change the energy by under 0.02 eV, or 0.06 after the last that is allowed, and that change is added. A saddle whose first forces reach 0.15 eV/Å (rms) is also tested by a step off it, if any step is left. HSE06 takes its own such steps after the semilocal functional's, from that one's geometry and force constants wherever it has settled the cell.", "The values leave out spin–orbit coupling.", "The remaining notes are on the crystal's structure and ground state.", "The gap in r²SCAN+rVV10 is typically 20 to 30% too narrow, by our tests."], "caution": "Some of these results are doubtful; see the notes after them.", "values": {"barrier_eV": 0.95, "path_crosses_the_crystal": "along b", "hops_calculated_in_DFT": [{"between": "two F sites", "length_Å": 4.33, "direction": "along b", "saddle_above_the_lowest_form_eV": 0.95}], "neighbours_of_the_moving_ion": {"at_the_limiting_saddle": "2 Th at 2.45 to 2.50 Å and 1 Rb at 2.75 Å", "nearest_other_atom_there": "Se at 2.89 Å", "nearest_Th_there_had_they_not_moved": "2.63 to 2.69 Å", "nearest_Th_when_it_is_on_its_lattice_site": "1 at 2.16 Å"}, "size_correction_in_the_barrier_eV": -0.03, "by_the_learned_potential_alone": {"barrier_eV": 1.16, "energies_along_the_limiting_hop_without_size_correction_eV": [0.03, 0.14, 0.44, 0.79, 1.09, 1.18, 1.05, 0.74, 0.41, 0.13, 0.03], "limiting_hop_bows_by_Å": 0.7}}, "structure": {"cell": {"a": 7.89, "b": 4.332, "c": 9.403, "beta": 107.57}, "sites": [["Rb", "2e", 0.2068, 0.25, 0.3034], ["Th", "2e", 0.3086, 0.25, 0.8155], ["Se", "2e", 0.6803, 0.25, 0.3816], ["Se", "2e", 0.6977, 0.25, 0.9685], ["F", "2e", 0.0221, 0.25, 0.7573]], "relaxed_in": "r²SCAN+rVV10", "starting_structure": "a calculated one from the Alexandria database"}, "ground_state": {"method": "r²SCAN+rVV10", "program": "dft", "energy_above_hull_meV_per_atom": 38, "magnetic_order": "none"}, "notes_on_the_results": {"notes": ["The supercell has 60 atoms and repeats every 10.3 Å, with the crystal's lattice held. The vacancy is made by removing F⁻, against a uniform background charge, so no polaron goes with it. The lattice is r²SCAN+rVV10's, and HSE06's own could give another barrier. Nothing is added to HSE06 for the dispersion forces that the ground state's method has. The potential has no notion of charge, so its own energies may be those of another charge.", "For comparison, r²SCAN+rVV10 by the DFT code puts the limiting saddle 0.89 eV above the same form of the vacancy, with the same correction for the cell's size, where HSE06 has 0.95.", "On the vacancy as r²SCAN+rVV10 had relaxed it, HSE06 found forces of 0.12 eV/Å (rms), and took 1 step, which moved atoms by up to 0.04 Å. On the saddle as r²SCAN+rVV10 had relaxed it, HSE06 found forces of 0.12 eV/Å (rms), and took 1 step, which moved atoms by up to 0.04 Å.", "Of 3 candidate hops, the potential has a finished band for each. With no correction for the cell's size, it has the limiting hop's top at 1.18 eV. The lowest hops that this calculation left to the potential are one of 5.22 Å, with its top at 2.57 eV; one of 5.16 Å, at 2.61 eV.", "To the potential this lattice is squeezed, with a mean pressure of 0.8 GPa, which can shift its own values.", "In the supercell the potential has 1.18 eV for the saddle that limits its own easiest path, and on the same structures, with no atom moved, a second potential, PET-OMat, has 0.87 eV."]}, "run_times": {"this_property": ["HSE06 single point, 5 runs: from 15 s (10 atoms, 18 k-points) to 4.1 min (59 atoms, 1 k-point, charged cell) on 16 vCPUs, summing to 9.3 min.", "r²SCAN+rVV10 single point, 5 runs: from 9 s (10 atoms, 18 k-points) to 61 s (59 atoms, 1 k-point, charged cell) on 4 vCPUs (Intel Xeon), summing to 4.2 min.", "The learned potential PET-MAD, relaxations and nudged elastic bands for a vacancy's hops, then single points of the smaller cell in PET-OMat (59 atoms, at least 3 paths, minima and saddles relaxed again with 239 atoms): 3.6 min on 16 vCPUs (Intel Xeon).", "The learned potential PET-MAD, finite-difference Hessian to precondition DFT's steps, 2 runs (59 atoms): 47 to 49 s each on 4 vCPUs (AMD EPYC).", "Together these used 3.8 vCPU-hours."]}}